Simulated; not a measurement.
{"formula": "Rb3CoRh2S6", "space_group": "C2/m", "property": "refractive index and optical absorption", "method": {"name": "r²SCAN by independent particles, moved to HSE06's gap, without excitons, local fields, phonons or spin–orbit coupling", "program": "dft", "known_error": "In our tests on 54 crystals with direct gaps over 1.2 eV, it missed the refractive index measured below the gap by 3% on average, while Abbe numbers were about a quarter too high, and absorption near the edge was often only half the measured."}, "notes": ["The onsets share the error of HSE06's gap. In our tests on eight compounds of Cr, Fe, Co or Ni without moments, HSE06's gap was always wider than the measured one, by 0.5 to 2.3 eV, about as much as it lay above plain r²SCAN's.", "Coordinates of k are in the reciprocal axes of the conventional cell.", "The remaining notes are on the crystal's structure and ground state.", "The gap in r²SCAN is typically 20 to 30% too narrow, by our tests."], "caution": "Some of these results are doubtful; see the notes after them.", "values": {"refractive_index_at_long_wavelengths": 2.8, "electronic_permittivity": 7.83, "refractive_index_at_589_nm": 3.21, "refractive_index_at_589_nm_by_polarisation": {"perpendicular to the ab plane": 2.66, "along b": 3.45, "along a": 3.45}, "birefringence_at_long_wavelengths": 0.535, "birefringence_at_589_nm": 0.791, "abbe_number": null, "onset_of_direct_absorption_at_1_per_μm_eV": 2.44, "onset_above_band_gap_eV": 0.11, "onset_of_direct_absorption_at_10_per_μm_eV": 2.7, "direct_absorption_at_589_nm_per_μm": 0, "efficiency_of_an_ideal_solar_cell_0.5_μm_thick_by_direct_absorption_percent": 12.9}, "structure": {"cell": {"a": 6.316, "b": 10.939, "c": 7.433, "beta": 106.45}, "sites": [["Rb", "2a", 0, 0, 0], ["Rb", "4g", 0, 0.3302, 0], ["Co", "2d", 0, 0.5, 0.5], ["Rh", "4h", 0, 0.1667, 0.5], ["S", "4i", 0.2285, 0, 0.6592], ["S", "8j", 0.2149, 0.3378, 0.658]], "relaxed_in": "r²SCAN", "starting_structure": "a calculated one from the Alexandria database"}, "ground_state": {"method": "r²SCAN", "program": "dft", "energy_above_hull_meV_per_atom": 34, "magnetic_order": "none"}, "notes_on_the_results": {"notes": ["Every transition is moved up by 0.98 eV, which makes the least direct gap 2.42 eV, as in HSE06. The band gap in HSE06 is 2.33 eV, and without phonons nothing is absorbed between the two.", "The transition across r²SCAN's least direct gap, at a point near k = (0.45, 0.01, −0.43), is weak: its Kane energy 2|p|²/m is 0.18 eV, as a mean over polarisations. The first transition at that point whose mean Kane energy is 1 eV or more lies 0.45 eV higher.", "Some polarisation reaches 1 per μm at 2.42 eV, and at 2.50 eV all of them do, a spread of 0.08 eV. The first polarisation lies perpendicular to the ab plane and the last along a, 89° apart.", "Up to 9 eV, the mean ε₂, smoothed by 0.1 eV, has peaks of 12 at 3.8 eV, 6.5 at 5.3 eV and 5.5 at 7.7 eV.", "The mean index rises by 0.6728 from 656 to 486 nm, for an Abbe number of 3.3, which doesn't count, since the crystal absorbs at or near those wavelengths.", "Sunlight (AM1.5G) offers 8.6 mA/cm² above the band gap of 2.33 eV, of which a film 500 nm thick on a mirror, with no reflection at its front, absorbs 6.9 by direct transitions. With only the radiative loss of a perfect absorber with that gap, a film's efficiency would be 12.9%.", "If this gap lies between the filled and the empty d levels of Co, HSE06 may overstate it, since in pyrite it sets such levels over 1 eV farther apart than GW does (Zhang and Jiang, 2021, Front. Chem. 9, 747972). The onsets would then be too high, and the index too low."]}, "run_times": {"this_property": ["HSE06 single point with band energies (12 atoms, 63 k-points, bands at 12 k-points): 36 s on 16 vCPUs (Intel Xeon).", "r²SCAN single point with independent-particle optics (12 atoms, 63 k-points, 120 bands, k·p interpolation between the k-points): 1.7 min on 4 vCPUs (Intel Xeon).", "r²SCAN single point with independent-particle optics (12 atoms, 63 k-points, 1 k-point for the optics, 33 empty bands): 27 s on 4 vCPUs (Intel Xeon).", "Together these used 18 vCPU-minutes."]}}